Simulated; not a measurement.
{"formula": "Ni3Pt2Zn4", "space_group": "C2/m", "property": "orbital make-up of the electronic states", "method": {"name": "r²SCAN, with Löwdin's projections of the states", "program": "our DFT code", "known_error": "In our tests on 61 crystals, our DFT code and VASP agreed within 0.05 eV on a centre and 1 point on a share nine times in ten, but another choice of orbitals often changes a share by 10 to 60% of itself, and typically moves a centre by 0.1 eV, or by 0.3 for an early metal's d and 0.7 for a metal's p."}, "notes": ["Our DFT code projects the states on free atoms' orbitals, made orthogonal by Löwdin's method, and our own script averages over energy, so counts and shares are approximate.", "A shell's centre is the mean energy of the middle 80% of its filled states, over all its element's atoms, and its marks are the means around their 10% and 90% points. Its count includes its share of the bonds, so a formally empty shell has one too.", "In our tests against measurement (in arXiv:1505.05245 and arXiv:2007.11150), r²SCAN put the d states of Zn and Cd 1.6 to 3.2 eV too high.", "Energies are from the Fermi level, and states are counted down to −12 eV, or −17 for Zn 3d. A shell may have gaps between its marks, so its centre is a mean and needn't be a level. Weight in a distant band can pull a mark far out, and the centre too.", "Densities of states are of both spins, and are converged to about 5%, except beside narrow peaks and in dips. Those at the Fermi level are averaged over about 0.1 eV, so beside a steep edge they take in its tail.", "The rest of the states lies in shells that aren't named, such as most elements' outer s, or in no orbital, as between the atoms. Most metals' empty p shells aren't projected on, so their neighbours' counts and shares take in part of that weight.", "These states are calculated without spin–orbit coupling, which would split Pt 5d."], "values": {"filled_shells": {"Ni 3d": {"electrons_per_atom": 9.0, "centre_eV": -1.52, "lower_mark_eV": -3.5, "upper_mark_eV": -0.6}, "Pt 5d": {"electrons_per_atom": 9.3, "centre_eV": -3.69, "lower_mark_eV": -6.2, "upper_mark_eV": -1.3}, "Zn 3d": {"electrons_per_atom": 10.0, "centre_eV": -7.51, "lower_mark_eV": -8.0, "upper_mark_eV": -6.6}}, "states_at_the_fermi_level_per_eV_per_atom": 0.47, "mean_states_per_eV_per_atom_in_ranges_from_the_fermi_level": {"−1.5 to 0 eV": 1.4, "−0.3 to 0 eV": 0.49, "0 to 0.3 eV": 0.52, "0 to 1.5 eV": 0.34}, "shares_at_the_fermi_level_percent": {"Ni 3d": 54, "Pt 5d": 14, "Zn 3d": 1, "the rest": 31}, "states_at_the_fermi_level_per_eV_per_atom_of_its_element": {"Ni 3d": 0.76, "Pt 5d": 0.3, "Zn 3d": 0.011}}, "structure": {"cell": {"a": 8.058, "b": 3.791, "c": 7.801, "beta": 106.24}, "sites": [["Ni", "2a", 0, 0, 0], ["Ni", "4i", 0.338, 0, 0.4459], ["Pt", "4i", 0.3266, 0, 0.775], ["Zn", "4i", 0.0123, 0, 0.3421], ["Zn", "4i", 0.3374, 0, 0.1121]], "relaxed_in": "r²SCAN", "starting_structure": "a calculated one from the Alexandria database"}, "ground_state": {"method": "r²SCAN", "program": "our DFT code", "energy_above_hull_meV_per_atom": 60, "magnetic_order": "none"}, "notes_on_the_results": {"notes": ["Within 1.5 eV of the Fermi level the density of states, per eV and atom and averaged over about 0.1 eV, is highest (2.33) at −1.10 eV. It stays above half of that from −2.03 to −0.53 eV, which reaches beyond those 1.5 eV. Within 1.5 eV of the Fermi level it is lowest (0.25) at +1.35 eV."]}, "run_times": {"this_property": ["Our DFT code, r²SCAN single point with density of states (9 atoms, 500 k-points, 3,249-point k-mesh for the density of states): 39 s on 16 vCPUs (AMD EPYC)."]}}